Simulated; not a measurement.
{"formula": "SiO2", "space_group": "C2/m", "property": "refractive index and optical absorption", "method": {"name": "r²SCAN by independent particles, moved to HSE06's gap, without excitons, local fields, phonons or spin–orbit coupling", "program": "dft", "known_error": "In our tests on 54 crystals with direct gaps over 1.2 eV, it missed the refractive index measured below the gap by 3% on average, while Abbe numbers were about a quarter too high, and absorption near the edge was often only half the measured."}, "notes": ["The onsets share the error of HSE06's gap. In our tests on 19 crystals other than halides to which it gave over 6 eV, HSE06 missed the measured gap, mostly an edge of absorption, by 0.65 eV on average, and was usually too narrow.", "The remaining notes are on the crystal's structure and ground state.", "The gap in r²SCAN is typically 20 to 30% too narrow, by our tests."], "caution": "The crystal's structure or ground state is in some doubt; see the notes after the results.", "structure": {"cell": {"a": 14.087, "b": 13.651, "c": 7.443, "beta": 102.4}, "sites": [["Si", "8j", 0.0998, 0.1134, 0.4487], ["Si", "8j", 0.1112, 0.2239, 0.0824], ["Si", "8j", 0.2288, 0.1124, 0.8429], ["O", "4g", 0, 0.2534, 0], ["O", "4h", 0, 0.1506, 0.5], ["O", "4i", 0.0883, 0, 0.3844], ["O", "4i", 0.2583, 0, 0.8904], ["O", "8j", 0.1236, 0.1793, 0.2859], ["O", "8j", 0.1448, 0.1437, 0.9493], ["O", "8j", 0.1763, 0.3211, 0.0906], ["O", "8j", 0.1886, 0.125, 0.6243]], "relaxed_in": "r²SCAN", "starting_structure": "a calculated one from the Materials Project"}, "values": {"refractive_index_at_long_wavelengths": 1.36, "electronic_permittivity": 1.86, "refractive_index_at_589_nm": 1.37, "birefringence_at_long_wavelengths": 0.002, "birefringence_at_589_nm": 0.002, "abbe_number": 86, "onset_of_direct_absorption_at_1_per_μm_eV": 9.08, "onset_above_band_gap_eV": 1.56, "onset_of_direct_absorption_at_10_per_μm_eV": 9.54, "direct_absorption_at_589_nm_per_μm": 0, "efficiency_of_an_ideal_solar_cell_0.5_μm_thick_by_direct_absorption_percent": 0.0}, "measured": ["Measured on SiO2 (phase not stated): electronic permittivity 2.3 (square of refractive index).", "Measured on SiO2 (amorphous): electronic permittivity 2.13.", "Measured on SiO2 (amorphous): electronic permittivity 2.1.", "Measured on SiO2 (amorphous): refractive index 1.458 (fibre core).", "Measured on SiO2 (quartz, P3121): refractive index 1.54 (rounded).", "Measured on SiO2 (quartz, P3121): refractive index 1.553 (at 589.3 nm, 293 K).", "Measured on SiO2 (quartz, P3121): size of the birefringence 0.0088 (single crystal, at 1000 nm).", "Measured on SiO2 (quartz, P3121): size of the birefringence 0.009 (approximate value).", "Measured on SiO2 (phase not stated): size of the birefringence 0.009."], "ground_state": {"method": "r²SCAN", "program": "dft", "energy_above_hull_meV_per_atom": 17, "magnetic_order": "none"}, "notes_on_the_results": {"notes": ["Every transition is moved up by 0.99 eV, which makes the least direct gap 7.58 eV, as in HSE06. The band gap in HSE06 is 7.52 eV, and without phonons nothing is absorbed between the two.", "The transition across r²SCAN's least direct gap, at Γ, is forbidden or nearly so: its Kane energy 2|p|²/m is under 0.01 eV. The first transition at that point whose mean Kane energy is 1 eV or more lies 1.64 eV higher.", "Direct absorption that is under 1 per μm, but can still matter in a thick piece, begins at the least direct gap of 7.58 eV.", "Some polarisation reaches 1 per μm at 9.01 eV, and at 9.19 eV all of them do, a spread of 0.17 eV. The first polarisation lies at 28° from c and the last at 37° from a, 86° apart.", "Up to 15 eV, the mean ε₂, smoothed, has a peak of 2.1 at 11.7 eV.", "The remaining notes are on the crystal's structure and ground state.", "The crystal lies 17 meV per atom above another structure of this formula, a measured one (COD 9005017) in space group P3_221."]}, "run_times": {"this_property": ["HSE06 single point with band energies (36 atoms, 8 k-points, bands at 3 k-points): 52 s on 16 vCPUs (AMD EPYC).", "r²SCAN single point with independent-particle optics, 2 runs (36 atoms, 24 k-points): 19 s (1 k-point for the optics, 97 empty bands) and 4.7 min (156 empty bands) on 16 vCPUs (AMD EPYC).", "Together these used 94 vCPU-minutes."]}}